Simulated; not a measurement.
{"formula": "WMo2Se2S4", "space_group": "P3m1", "property": "phonon spectrum", "method": {"name": "harmonic phonons by finite displacements in r²SCAN+rVV10", "program": "Our DFT code for the forces and phonopy 4.13 for the interpolation, with our own scripts for the force constants and sums", "known_error": "In our tests of r²SCAN, 11 of 136 crystals with a measured structure had an imaginary mode, and in 7 crystals whose lowest mode was at 20i to 73i cm⁻¹, VASP's lay within 9 cm⁻¹ of it."}, "notes": ["The force constants are from frozen waves at 8 distinct wavevectors, on a superlattice that is at least 11 Å across.", "The LO–TO splitting is from Born charges and ε∞ found by perturbation theory in our DFT code with r²SCAN.", "The zone's boundary is listed only where a wave doubles the cell.", "The dispersion's lines are in the reciprocal axes of the conventional cell, and run from Γ up to the wave that doubles the primitive cell. A point with * is interpolated, which is least sure for the lowest branches, and can make a real mode imaginary. At ζ = 0 the longitudinal modes have their shift for that direction.", "A negative frequency is an imaginary one.", "The values leave out spin–orbit coupling.", "The remaining notes are on the crystal's structure and ground state.", "With spin–orbit coupling a gap in r²SCAN+rVV10 is usually too narrow, so it needn't be nearer the real one than the gap without."], "caution": "Some of these results are doubtful; see the notes after them.", "values": {"has_imaginary_modes": true, "most_imaginary_frequency_cm-1": -11, "most_imaginary_at": "A", "highest_frequency_cm-1": 466, "optical_frequencies_at_gamma_cm-1": [4, 4, 26, 26, 34, 46, 177, 177, 253, 253, 255, 280, 280, 282, 282, 316, 377, 377, 377, 377, 409, 412, 464, 466], "frequencies_at_zone_boundary_cm-1": {"A": [-11, -11, 13, 13, 19, 25, 25, 25, 48, 177, 177, 253, 253, 255, 280, 280, 282, 282, 316, 377, 377, 377, 377, 409, 412, 465, 466], "M": [106, 132, 133, 154, 156, 170, 175, 200, 222, 231, 232, 243, 250, 270, 272, 300, 302, 325, 329, 352, 353, 355, 356, 378, 379, 403, 404], "L": [106, 132, 133, 154, 156, 170, 175, 200, 222, 231, 232, 243, 250, 270, 272, 300, 302, 325, 329, 352, 353, 355, 356, 378, 379, 403, 404]}, "dispersion_cm-1": {"(ζ, 0, 0)": {"ζ = 0": [0, 0, 0, 4, 4, 26, 26, 34, 46, 177, 177, 253, 253, 255, 280, 280, 282, 282, 316, 377, 377, 377, 378, 409, 412, 464, 466], "ζ = 1/4*": [70, 86, 93, 97, 113, 116, 120, 172, 173, 190, 217, 229, 252, 272, 289, 290, 292, 319, 321, 355, 356, 368, 368, 407, 410, 416, 418], "ζ = 1/2": [106, 132, 133, 154, 156, 170, 175, 200, 222, 231, 232, 243, 250, 270, 272, 300, 302, 325, 329, 352, 353, 355, 356, 378, 379, 403, 404]}, "(ζ, ζ, 0)": {"ζ = 0": [0, 0, 0, 4, 4, 26, 26, 34, 46, 177, 177, 253, 253, 255, 280, 280, 282, 282, 316, 377, 377, 377, 378, 409, 412, 464, 466], "ζ = 1/3": [105, 136, 154, 181, 183, 185, 185, 213, 225, 228, 233, 234, 262, 262, 266, 314, 315, 332, 333, 334, 336, 358, 359, 367, 369, 390, 391], "ζ = 1/2": [106, 132, 133, 154, 156, 170, 175, 200, 222, 231, 232, 243, 250, 270, 272, 300, 302, 325, 329, 352, 353, 355, 356, 378, 379, 403, 404]}, "(0, 0, ζ)": {"ζ = 0": [0, 0, 0, 4, 4, 26, 26, 34, 46, 177, 177, 253, 253, 255, 280, 280, 282, 282, 316, 377, 377, 377, 377, 409, 412, 465, 466], "ζ = 1/4*": [-9, -9, 11, 11, 11, 25, 25, 31, 47, 177, 177, 253, 253, 255, 280, 280, 282, 282, 316, 377, 377, 377, 377, 409, 412, 465, 466], "ζ = 1/2": [-11, -11, 13, 13, 19, 25, 25, 25, 48, 177, 177, 253, 253, 255, 280, 280, 282, 282, 316, 377, 377, 377, 377, 409, 412, 465, 466]}}, "density_of_states": {"bin_width_cm-1": 25, "percent_of_modes": [0, 1, 2, 3, 6, 7, 6, 6, 7, 6, 10, 5, 7, 9, 12, 6, 7, 1, 0], "percent_imaginary": "<0.1"}, "mean_frequency_cm-1": null, "zero_point_energy_meV_per_atom": null, "vibrational_entropy_J_per_K_mol_atoms": null, "isochoric_heat_capacity_J_per_K_mol_atoms": null}, "structure": {"cell": {"a": 3.214, "c": 19.592}, "sites": [["W", "1a", 0, 0, 0], ["Mo", "1a", 0, 0, 0.3573], ["Mo", "1b", "1/3", "2/3", 0.6729], ["Se", "1b", "1/3", "2/3", 0.0866], ["Se", "1b", "1/3", "2/3", 0.9134], ["S", "1a", 0, 0, 0.5942], ["S", "1a", 0, 0, 0.7517], ["S", "1b", "1/3", "2/3", 0.2786], ["S", "1b", "1/3", "2/3", 0.436]], "relaxed_in": "r²SCAN+rVV10", "starting_structure": "a calculated one from the Alexandria database"}, "ground_state": {"method": "r²SCAN+rVV10", "program": "our DFT code", "energy_above_hull_meV_per_atom": 41, "magnetic_order": "none"}, "notes_on_the_results": {"notes": ["There are imaginary modes at 1 of the 8 wavevectors that were calculated. The lowest calculated mode is 11i cm⁻¹ at A. It has 34% of its kinetic energy on Mo, 23% on W, 23% on S and 20% on Se, and moves the atoms mostly perpendicular to c. So the crystal would probably distort at 0 K, unless zero-point motion prevents it. Heat can make such a structure stable, which harmonic phonons can't show.", "The optical frequencies at Γ are without the shift of the longitudinal modes, which takes none above the highest.", "The sums over the modes don't count as values, since they need every mode to be real. With every imaginary mode taken as a real one of the same size, the sums over the zone give a mean frequency of 258 cm⁻¹, a zero-point energy of 48.1 meV per atom, and at 298 K an entropy of 24.0 and a heat capacity of 21.6 J/(K·mol of atoms).", "The remaining notes are on the crystal's structure and ground state.", "Another structure of this formula, one from the Materials Project in space group P3m1 too but with its atoms arranged differently, lies 6 meV per atom below the crystal.", "At its size, the gap in r²SCAN+rVV10 is typically 20 to 40% too narrow, by our tests, and can be under half the real one."]}, "run_times": {"this_property": ["Our DFT code, r²SCAN+rVV10 single point, 107 runs: from 22 s (9 atoms, 648 k-points) to 7.8 min (54 atoms, 108 k-points) on 16 vCPUs, summing to 3.1 h.", "Our DFT code, r²SCAN DFPT permittivity and Born charges with their ground state (9 atoms, 288 k-points, further k-points of its own for the field's response): 92 s on 16 vCPUs (Intel Xeon).", "phonopy, phonon spectrum and thermal properties from given force constants (9 atoms): 3 s on 4 vCPUs (Intel Xeon).", "phonopy, phonon density of states from given force constants (9 atoms): 2 s on 4 vCPUs (Intel Xeon).", "phonopy, phonon dispersion from given force constants (9 atoms): 2 s on 4 vCPUs (Intel Xeon).", "Together these used 51 vCPU-hours."]}}